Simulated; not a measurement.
{"material": "amorphous Hf₄₇Zr₂₈Ta₁₃Al₁₂ oxide", "nominal_atomic_percent": {"Al": 3.99, "Hf": 15.64, "O": 66.72, "Ta": 4.33, "Zr": 9.32}, "how_its_cells_were_made": "The learned potential PET-MAD-S 1.6 cooled 6 melts of about 98 atoms (starting temperature 4000 to 4500 K) at 88 to 99 K/ps, with its pressure corrected to DFT's, to 45% of their starting temperature, and then to 300 K in a few ps. VASP, in r²SCAN+rVV10 without spin, then relaxed each glass's atoms and volume at 0 K. Springs kept the hot anions from pairing. So fast a quench leaves more disorder than a real glass has, and the composition may really crystallise or unmix.", "cell": "Number 2 of 6. One cell's values scatter about the glass's.", "atoms_in_the_cell": {"Al": 4, "Hf": 15, "O": 66, "Ta": 4, "Zr": 10}, "structure": {"method": "A learned potential's quench, last relaxed in r²SCAN+rVV10 by our DFT code.", "cubic_cell_side_angstrom": 10.68, "positions_angstrom": {"Al": [[1.44, 7.96, 8.51], [7.96, 4.08, 3.18], [4.24, 8.92, 10.04], [9.76, 5.87, 4.16]], "Hf": [[9.58, 6.51, 7.48], [1.3, 3.51, 0.3], [6.58, 1.83, 5.99], [9.46, 10.01, 7.24], [9.09, 2.93, 8.35], [4.07, 1.09, 0.98], [7.23, 0.31, 9.47], [1.65, 1.14, 6.5], [4.49, 2.13, 8.42], [5.89, 5.12, 7.71], [6.97, 7.43, 5.31], [2.07, 2.41, 3.23], [6.93, 1.26, 2.54], [9.57, 2.24, 5.09], [1.53, 4.38, 7.53]], "O": [[2.48, 7.07, 0.67], [7.41, 4.13, 8.71], [0.03, 2.41, 6.91], [2.54, 10.45, 5.22], [8.72, 6.2, 5.55], [5.51, 1.45, 10.12], [2.65, 2.57, 7.5], [5.4, 2.65, 1.71], [2.75, 1.93, 10.21], [10.15, 4.62, 7.86], [8.9, 0.89, 8.35], [8.04, 2.93, 1.79], [0.12, 2.14, 9.97], [0.8, 0.04, 7.92], [7.75, 7.83, 0.72], [10.3, 4.68, 0.29], [3.84, 3.06, 4.01], [0.91, 1.91, 4.73], [2.16, 4.58, 9.57], [4.96, 8.17, 0.85], [4.92, 3.92, 9.43], [1.18, 6.36, 7.89], [9.08, 6.7, 9.46], [0.45, 6.91, 4.52], [6.23, 1.01, 7.82], [7.13, 10.27, 3.62], [10.41, 7.3, 1.33], [10.55, 9.28, 3.12], [5.51, 6.47, 9.24], [8.22, 2.96, 6.54], [7.27, 2.51, 4.17], [4.5, 5.45, 1.13], [7.88, 0.23, 0.93], [3.0, 8.06, 5.79], [8.14, 8.11, 3.56], [5.53, 7.78, 3.46], [5.37, 3.21, 6.88], [8.41, 8.83, 5.89], [10.62, 8.3, 7.46], [0.41, 2.62, 1.98], [9.21, 0.97, 3.22], [6.3, 4.72, 3.26], [0.27, 0.01, 0.82], [3.72, 5.4, 7.64], [5.64, 8.66, 6.26], [1.99, 4.77, 5.69], [8.2, 9.28, 8.7], [0.95, 8.94, 9.88], [5.85, 9.4, 9.5], [3.23, 7.9, 8.96], [3.66, 5.74, 3.65], [10.62, 10.13, 5.45], [9.5, 4.03, 4.24], [5.45, 10.62, 1.85], [3.63, 0.15, 7.66], [8.83, 5.64, 2.63], [2.72, 0.84, 2.4], [8.16, 2.24, 10.14], [7.4, 6.73, 7.52], [8.43, 0.59, 5.7], [2.38, 8.53, 2.88], [5.58, 5.91, 5.81], [5.15, 0.54, 5.26], [7.38, 5.26, 0.48], [2.76, 3.67, 1.73], [3.18, 10.15, 10.68]], "Ta": [[8.97, 9.8, 4.18], [4.59, 4.25, 2.74], [9.12, 6.09, 0.7], [4.21, 9.87, 6.12]], "Zr": [[1.0, 8.71, 1.29], [1.27, 8.72, 4.61], [9.58, 1.56, 1.07], [3.82, 7.23, 2.23], [1.38, 0.34, 9.83], [3.49, 6.09, 5.73], [6.66, 3.56, 10.61], [6.62, 8.8, 2.12], [3.64, 5.93, 9.9], [7.15, 7.7, 9.42]]}}, "density": {"method": "The volume that VASP's r²SCAN+rVV10 gave after the learned potential's quench.", "known_error": "It was 4% from the measured density (root mean square) in 45 oxide glasses and dense films.", "g_per_cm3": 7.47}, "thermal_conductivity": {"method": "Calculated by the harmonic theory of Allen and Feldman, in r²SCAN+rVV10 without spin, by our plane-wave PAW DFT code. That relaxed the cell's atoms again at its volume, to 0.003 eV/Å, and found its force constants by perturbation theory, at 500 eV and Γ. They were interpolated to 4×4×4 wavevectors, with the long-ranged forces of the Born charges. A mode's diffusivity sums its couplings to the others by the heat flux, and we gave that sum's delta function a Gaussian's standard deviation of 1.2 meV, which is four spacings of the lower half of the modes. The modes have Bose–Einstein statistics, and the structure is frozen at every temperature. Anharmonicity, the long free paths of sound waves, any electrons' heat and a film's interfaces are left out.", "known_error": "It usually reads low, and it failed its check on films. For about 55 bulk oxide glasses at room temperature, it gave a median 0.8 of the measured value, and 0.65 to 1.1 for eight in ten. About a quarter of those were measured as diffusivities, which we multiplied by our own heat capacities. For 19 oxide and nitride films the median was 0.8 too, but that range was 0.5 to 1.6, and it predicted the changes between one laboratory's films no better than assuming none. In–Zn and In–Ga–Zn oxides read 0.45 to 0.75, and no oxide of Hf or Zr could be checked. Other temperatures are nearly unchecked, and the cold values can be much lower still, as Si₃N₄'s was at 100 K.", "at_300_k_w_per_m_k": 0.867, "along_x_y_and_z_at_300_k_w_per_m_k": [0.927, 0.866, 0.809], "by_temperature_w_per_m_k": {"100 K": 0.402, "150 K": 0.571, "200 K": 0.701, "250 K": 0.797, "300 K": 0.867, "400 K": 0.956, "500 K": 1.01, "600 K": 1.04}}, "dielectric_response": {"method": "Perturbation theory in r²SCAN+rVV10 by our DFT code, on a shifted 2×2×2 mesh, with the ions' part from the harmonic modes at Γ. One soft mode can dominate that part in a cell.", "known_error": "These weren't themselves checked against measurements. In 356 oxide cells both constants were a median 2% above those of a method in VASP, whose static constant erred by about 25% against measured oxides. That one was 1.6 to 1.8 times too high for five of nine films with much La or Zr, and only 0.4 to 0.6 of the four highest measured constants, those of Nb₂O₅, SrTa₂O₆, LaLuO₃ and a bismuth borate.", "electronic_dielectric_constant": 4.33, "static_dielectric_constant": 19.3, "mean_born_charges_e": {"Al": 3.16, "Hf": 4.98, "O": -2.45, "Ta": 5.89, "Zr": 5.06}}, "run_times": ["r²SCAN+rVV10 relaxation, perturbation theory with a field and Allen–Feldman sums in our DFT code (99 atoms): 642 s on 16 vCPUs (AMD EPYC)."]}